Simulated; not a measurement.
{"material": "AlN with Ga on 33.3% of the cation sites, stress-free", "series": ["AlN with 16 X on cation sites, in a cell of 48 formula units, stress-free: the element X changes", "AlN with n Ga on cation sites, in a cell of 48 formula units, stress-free: the number n changes", "Wurtzites with 16 Ga on cation sites, in a cell of 48 formula units, stress-free: the host changes"], "method": "Plane-wave PAW DFT in our DFT code, with static nuclei, in a neutral periodic cell of 48 formula units, Al32Ga16N48. Structures were searched with the learned potential PET-MAD, which also proposed the steps, and relaxed on r²SCAN+rVV10's forces at the k-point (¼, ¼, ¼). Values in r²SCAN, PBEsol and LDA are each relaxed again in that functional, on its own lattice, and HSE06's are single points on the r²SCAN+rVV10 structures. Energies, gaps and charges are taken on four k-points that include Γ, after a search for lower electronic states, which also tries spin in the main method, and in the others if the gap is narrow. A gap is between the last filled and the first empty level there, a defect's included. The smooth cutoff is centred at 570 eV, or 510 eV in HSE06. The cell's size and c/a are free, and it keeps its hexagonal or cubic shape. The cations are in one fixed quasi-random arrangement. Coordinations are Hoppe's effective ones, with their weighted bond lengths. The layered structure is the wurtzite's own cell, relaxed with each column's mean buckling held at zero, so it needn't be a minimum. Rock salt and zinc blende have a quasi-random arrangement of their own. Two cells' levels are lined up by the mean electrostatic potential at their N atoms. There is no vibrational, surface or interface energy.", "known_errors": ["The checks against measurements give mean differences, for r²SCAN+rVV10 unless another method is named. Our marks were set beforehand. A value's is in brackets, and changes between compositions or stresses have to be within 50% of their size, with 80% going the right way.", "The lattice constant a, against AlScN and GaScN films: 0.8% off on 13 values (mark 1%); the changes are 31% off; 9 of 9 go the right way. This met our marks.", "The ratio c/a, against AlScN, AlBN, GaScN and ZnMgO films: 0.9% off on 20 values (mark 1.5%); the changes are 33% off; 12 of 12 go the right way. This met our marks.", "The HSE06 gap, against AlScN, AlBN, AlYN and ZnMgO films: 12% off on 13 values (mark 10%); the changes are 39% off; 7 of 8 go the right way. This missed our marks.", "The dopant's share past which rock salt is lower than wurtzite, against where it first appears in films: 33% off on 4 values (mark 25%). This missed our marks. It's 49% against 35 to 40% in AlScN, 37% against 58% in ZnMgO, and 19% against 30% in AlCrN.", "Other dopants weren't checked, nor the effects of vacancies or strain.", "VASP's r²SCAN+rVV10 differs by 1% on 7 energies (of 339 meV per formula unit on average).", "In undoped crystals, on 33 energies (of 350 meV per formula unit on average), the differences from the RPA are 3% for r²SCAN+rVV10, 5% for r²SCAN, 9% for PBEsol, 6% for LDA and 4% for HSE06.", "A doped cell's stress-free phases are searched twice, the second time harder. So a lower form may remain.", "Another quasi-random arrangement of the dopants changed 36 energies between phases by 5% on average, and 27 meV per formula unit at most."], "energy_over_the_wurtzite_phase_meV_per_formula_unit": {"layered hexagonal (held flat)": {"r²SCAN+rVV10": 347.7, "r²SCAN": 357.4, "PBEsol": 316.0, "LDA": 322.1, "HSE06": 346.9, "methods_agree_on_the_sign": "yes"}, "rock salt": {"r²SCAN+rVV10": 539.8, "r²SCAN": 586.0, "PBEsol": 463.6, "LDA": 462.0, "HSE06": 551.5, "methods_agree_on_the_sign": "yes"}, "zinc blende": {"r²SCAN+rVV10": 30.2, "r²SCAN": 30.6, "PBEsol": 27.6, "LDA": 27.3, "HSE06": 35.1, "methods_agree_on_the_sign": "yes"}}, "lowest_of_these": {"r²SCAN+rVV10": "wurtzite", "r²SCAN": "wurtzite", "PBEsol": "wurtzite", "LDA": "wurtzite", "HSE06": "wurtzite"}, "changes": {"from": "AlN, stress-free", "the layered hexagonal (held flat) phase's energy over the wurtzite phase's, in meV per formula unit": {"r²SCAN+rVV10": 130.3, "r²SCAN": 130.0, "PBEsol": 131.3, "LDA": 140.9, "HSE06": 131.0, "methods_agree_on_the_sign": "yes"}, "the rock salt phase's energy over the wurtzite phase's, in meV per formula unit": {"r²SCAN+rVV10": 238.9, "r²SCAN": 243.8, "PBEsol": 254.9, "LDA": 268.0, "HSE06": 261.1, "methods_agree_on_the_sign": "yes"}, "the zinc blende phase's energy over the wurtzite phase's, in meV per formula unit": {"r²SCAN+rVV10": -17.7, "r²SCAN": -17.7, "PBEsol": -16.9, "LDA": -17.8, "HSE06": -17.2, "methods_agree_on_the_sign": "yes"}, "the wurtzite phase's gap, in eV": {"r²SCAN+rVV10": -0.96, "r²SCAN": -0.97, "PBEsol": -0.82, "LDA": -0.86, "HSE06": -0.88, "methods_agree_on_the_sign": "yes"}, "the wurtzite phase's last filled and first empty levels, in eV": {"HSE06": [0.44, -0.44]}}, "phases": {"wurtzite": {"search": "PET-MAD relaxed 51 starts, of which 51 kept this phase, and r²SCAN+rVV10 refined 2.", "r²SCAN+rVV10": {"a_A": 3.126, "c_A": 5.048, "c_over_a": 1.615, "mean_u": 0.3794, "least_and_most_buckling_of_a_column_A": [0.57, 0.64], "volume_per_cation_site_A3": 21.37, "by_element": {"Al": {"coordination": 4.0, "bond_A": 1.891, "bader_charge_e": 2.5}, "Ga": {"coordination": 4.0, "bond_A": 1.942, "bader_charge_e": 1.66}, "N": {"coordination": 4.0, "bond_A": 1.906, "bader_charge_e": -2.22}}}, "r²SCAN": {"a_A": 3.131, "c_A": 5.056}, "PBEsol": {"a_A": 3.134, "c_A": 5.06}, "LDA": {"a_A": 3.108, "c_A": 5.02}, "gap_eV": {"r²SCAN+rVV10": 3.93, "r²SCAN": 3.93, "PBEsol": 3.29, "LDA": 3.56, "HSE06": 4.75}}, "layered hexagonal (held flat)": {"r²SCAN+rVV10": {"a_A": 3.294, "c_A": 4.316, "c_over_a": 1.31, "mean_u": 0.5, "least_and_most_buckling_of_a_column_A": [0.0, 0.0], "volume_per_cation_site_A3": 20.28, "by_element": {"Al": {"coordination": 4.4, "bond_A": 1.941, "bader_charge_e": 2.52}, "Ga": {"coordination": 4.3, "bond_A": 1.976, "bader_charge_e": 1.73}, "N": {"coordination": 4.3, "bond_A": 1.952, "bader_charge_e": -2.26}}}, "r²SCAN": {"a_A": 3.297, "c_A": 4.329}, "PBEsol": {"a_A": 3.304, "c_A": 4.327}, "LDA": {"a_A": 3.278, "c_A": 4.285}, "gap_eV": {"r²SCAN+rVV10": 3.14, "r²SCAN": 3.14, "PBEsol": 2.54, "LDA": 2.81, "HSE06": 3.94}, "last_filled_and_first_empty_levels'_shifts_from_the_wurtzite_phase_eV": {"HSE06": [1.0, 0.2]}}, "rock salt": {"search": "PET-MAD relaxed 51 starts, of which 51 kept this phase, and r²SCAN+rVV10 refined 2.", "r²SCAN+rVV10": {"a_A": 4.097, "volume_per_cation_site_A3": 17.2, "by_element": {"Al": {"coordination": 6.0, "bond_A": 2.035, "bader_charge_e": 2.54}, "Ga": {"coordination": 6.0, "bond_A": 2.073, "bader_charge_e": 1.79}, "N": {"coordination": 6.0, "bond_A": 2.047, "bader_charge_e": -2.29}}}, "r²SCAN": {"a_A": 4.103}, "PBEsol": {"a_A": 4.108}, "LDA": {"a_A": 4.073}, "gap_eV": {"r²SCAN+rVV10": 3.38, "r²SCAN": 3.36, "PBEsol": 2.6, "LDA": 2.7, "HSE06": 4.13}, "last_filled_and_first_empty_levels'_shifts_from_the_wurtzite_phase_eV": {"HSE06": [0.64, 0.02]}}, "zinc blende": {"search": "PET-MAD relaxed 51 starts, of which 51 kept this phase, and r²SCAN+rVV10 refined 2.", "r²SCAN+rVV10": {"a_A": 4.406, "volume_per_cation_site_A3": 21.39, "by_element": {"Al": {"coordination": 4.0, "bond_A": 1.89, "bader_charge_e": 2.49}, "Ga": {"coordination": 4.0, "bond_A": 1.944, "bader_charge_e": 1.64}, "N": {"coordination": 4.0, "bond_A": 1.906, "bader_charge_e": -2.21}}}, "r²SCAN": {"a_A": 4.413}, "PBEsol": {"a_A": 4.417}, "LDA": {"a_A": 4.38}, "gap_eV": {"r²SCAN+rVV10": 3.8, "r²SCAN": 3.8, "PBEsol": 3.16, "LDA": 3.25, "HSE06": 4.51}, "last_filled_and_first_empty_levels'_shifts_from_the_wurtzite_phase_eV": {"HSE06": [-0.07, -0.31]}}}, "r²SCAN+rVV10_structure_of_the_wurtzite_phase": {"cell_A": [[9.379, 0.0, 0.0], [0.0, 10.83, 0.0], [0.0, 0.0, 10.097]], "fractional_positions": {"Al": "0.9994 0.0021 0.9997; 0.1651 0.2496 0.9999; 0.9994 0.1654 0.2494; 0.9985 0.0015 0.4997; 0.1648 0.2494 0.4999; 0.9989 0.1666 0.7495; 0.1646 0.4157 0.7501; 0.9991 0.6674 0.2524; 0.1650 0.9183 0.2497; 0.9984 0.4994 0.5020; 0.9982 0.6663 0.7477; 0.1643 0.9178 0.7499; 0.3329 0.1666 0.2509; 0.5010 0.4158 0.2502; 0.5017 0.2499 0.4976; 0.3333 0.4991 0.0001; 0.5013 0.7494 0.9990; 0.5008 0.9175 0.2512; 0.5023 0.7507 0.5013; 0.5018 0.9165 0.7486; 0.8337 0.2495 0.9985; 0.6676 0.1658 0.2517; 0.6680 0.9999 0.4996; 0.8335 0.2491 0.5005; 0.6682 0.1657 0.7476; 0.8334 0.4158 0.7485; 0.6671 0.5004 0.9987; 0.8344 0.9179 0.2515; 0.6675 0.5001 0.5009; 0.8329 0.7506 0.5006; 0.6681 0.6673 0.7487; 0.8341 0.9172 0.7472", "Ga": "0.1665 0.4153 0.2507; 0.9994 0.4985 0.9985; 0.1654 0.7505 0.0007; 0.1649 0.7508 0.5004; 0.3335 0.9992 0.0014; 0.5013 0.2507 0.0024; 0.3337 0.0004 0.4994; 0.3330 0.1667 0.7493; 0.5019 0.4162 0.7505; 0.3340 0.6676 0.2494; 0.3342 0.4988 0.5005; 0.3335 0.6679 0.7515; 0.6675 0.0000 0.0003; 0.8324 0.4152 0.2514; 0.8331 0.7507 0.9995; 0.6668 0.6673 0.2513", "N": "0.9992 0.0003 0.1886; 0.1659 0.2452 0.1880; 0.9990 0.1669 0.4385; 0.1620 0.4150 0.4431; 0.9998 0.0013 0.6881; 0.1619 0.2512 0.6877; 0.9998 0.1674 0.9386; 0.1704 0.4138 0.9383; 0.9993 0.5038 0.1909; 0.1620 0.7525 0.1939; 0.9951 0.6638 0.4399; 0.1617 0.9198 0.4367; 0.9996 0.4998 0.6905; 0.1622 0.7524 0.6931; 0.9994 0.6657 0.9340; 0.1622 0.9195 0.9374; 0.3336 0.9998 0.1957; 0.5008 0.2487 0.1962; 0.3329 0.1716 0.4390; 0.5052 0.4153 0.4380; 0.3331 0.9954 0.6924; 0.5043 0.2476 0.6853; 0.3305 0.1687 0.9419; 0.5004 0.4202 0.9427; 0.3370 0.4975 0.1878; 0.5011 0.7551 0.1860; 0.3375 0.6691 0.4421; 0.5047 0.9149 0.4388; 0.3296 0.4978 0.6923; 0.5043 0.7516 0.6884; 0.3364 0.6649 0.9445; 0.5005 0.9130 0.9361; 0.6673 0.0001 0.1945; 0.8332 0.2455 0.1873; 0.6680 0.1659 0.4400; 0.8329 0.4156 0.4451; 0.6673 0.9998 0.6884; 0.8336 0.2496 0.6890; 0.6697 0.1683 0.9355; 0.8289 0.4139 0.9371; 0.6636 0.4985 0.1864; 0.8370 0.7529 0.1928; 0.6671 0.6663 0.4447; 0.8339 0.9166 0.4404; 0.6710 0.5023 0.6883; 0.8335 0.7510 0.6889; 0.6638 0.6648 0.9372; 0.8376 0.9192 0.9352"}}, "run_times": ["one phase's search with PET-MAD, and its r²SCAN+rVV10 relaxations in our DFT code, 3 runs (96 atoms): 119 to 148 s each on 4 vCPUs (AMD EPYC).", "one phase's search with PET-MAD, and its r²SCAN+rVV10 relaxations in our DFT code, 3 runs (96 atoms): 148 to 188 s each on 8 vCPUs (AMD EPYC).", "one route's r²SCAN+rVV10 relaxations and elastic bands in our DFT code, with starts and steps from PET-MAD (96 atoms): 613 s on 4 vCPUs (AMD EPYC).", "r²SCAN+rVV10 single points in our DFT code, with a search for lower electronic states and Bader charges (96 atoms): 246 s on 16 vCPUs (AMD EPYC).", "the phases, bands and saddle relaxed again in r²SCAN, in our DFT code, with steps from PET-MAD (96 atoms): 332 s on 8 vCPUs (AMD EPYC).", "r²SCAN single points in our DFT code, with a search for lower electronic states (96 atoms): 48 s on 16 vCPUs (AMD EPYC).", "the phases, bands and saddle relaxed again in PBEsol, in our DFT code, with steps from PET-MAD (96 atoms): 349 s on 8 vCPUs (AMD EPYC).", "PBEsol single points in our DFT code, with a search for lower electronic states (96 atoms): 52 s on 16 vCPUs (AMD EPYC).", "the phases, bands and saddle relaxed again in LDA, in our DFT code, with steps from PET-MAD (96 atoms): 360 s on 8 vCPUs (AMD EPYC).", "LDA single points in our DFT code, with a search for lower electronic states (96 atoms): 41 s on 16 vCPUs (AMD EPYC).", "HSE06 single points in our DFT code, with a search for lower electronic states (96 atoms): 32 s on one H200."]}